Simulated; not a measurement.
{"formula": "Y4Al2O9", "space_group": "P2_1/c", "property": "point defect", "of": {"defect": "interstitial Y"}, "method": {"name": "DD-RSH-CAM supercell at one k-point, with the atoms held where r²SCAN left them after a search in PBEsol, and corrected for its size", "program": "VASP 6.6.1, with our DFT code for the band gap and the permittivities, and pydefect 0.10.1 for the correction", "known_error": "This sort of defect wasn't checked systematically, but donors' levels deeper than 0.1 eV were 0.4 eV from measured ones on average, and anion vacancies' 0.2 eV."}, "notes": ["Charges from +3 to −3 were calculated, in a supercell of 120 atoms whose images lie 11.2 Å apart. There, at one mean-value k-point, away from Γ, VASP relaxed 18 defect structures with PBEsol, and then, with r²SCAN, the best at each charge that the defect held. A relaxation stops, often at its first step in the second functional, once it is predicted to gain under 4 meV more in the first or 8 meV in the second, and that gain is counted. One that runs out of steps may have up to 50 meV left. The size correction (after Kumagai and Oba) uses a static permittivity of 12.4 to 14.3 by axis.", "Each charge's spin was chosen in PBEsol, at a k-point that splits degenerate levels, so a higher one may be the true one. Only its likeliest places were calculated, so a lower one may have been missed. Only the nearest neighbours are listed, so longer bonds may be left out.", "The remaining notes are on the crystal's structure and ground state.", "The gap in r²SCAN is typically 20 to 30% too narrow, by our tests."], "caution": "Some of these results are doubtful; see the notes after them.", "values": {"host_band_gap_eV": 7.75, "stable_charges": [3, 2, 1, 0, -1, -3], "further_charges_may_be_stable": true, "transition_levels": [{"charges": "+3/+2", "above_valence_band_eV": 6.22, "below_conduction_band_eV": 1.54}, {"charges": "+2/+1", "above_valence_band_eV": 6.29, "below_conduction_band_eV": 1.47}, {"charges": "+1/0", "above_valence_band_eV": 6.64, "below_conduction_band_eV": 1.12}, {"charges": "0/-1", "above_valence_band_eV": 6.77, "below_conduction_band_eV": 0.98}, {"charges": "-1/-3", "above_valence_band_eV": 7.32, "below_conduction_band_eV": 0.43}]}, "structure": {"cell": {"a": 7.347, "b": 10.415, "c": 11.135, "beta": 108.35}, "sites": [["Y", "4e", 0.0852, 0.117, 0.4117], ["Y", "4e", 0.2321, 0.6118, 0.7131], ["Y", "4e", 0.2764, 0.0941, 0.8051], ["Y", "4e", 0.4092, 0.6326, 0.0587], ["Al", "4e", 0.0883, 0.6801, 0.3842], ["Al", "4e", 0.4551, 0.1748, 0.1243], ["O", "4e", 0.0258, 0.5244, 0.3293], ["O", "4e", 0.0332, 0.2286, 0.7477], ["O", "4e", 0.1134, 0.7366, 0.5366], ["O", "4e", 0.1891, 0.0033, 0.6064], ["O", "4e", 0.3185, 0.7228, 0.3824], ["O", "4e", 0.3218, 0.2366, 0.9779], ["O", "4e", 0.3334, 0.0002, 0.3911], ["O", "4e", 0.4329, 0.0104, 0.1414], ["O", "4e", 0.4759, 0.2418, 0.7659]], "relaxed_in": "r²SCAN", "starting_structure": "a calculated one from the Materials Project"}, "ground_state": {"method": "r²SCAN", "program": "our DFT code", "energy_above_hull_meV_per_atom": 22, "magnetic_order": "none"}, "notes_on_the_results": {"notes": ["VASP then ran DD-RSH-CAM on seven of the defect's structures and on the perfect cell, with the atoms held. Those are the states that were stable in r²SCAN or might become so, and the hybrid hasn't tested any other charge. The valence-band top is the perfect cell's highest level, moved by r²SCAN's step from its k-point to the true top, and the gap of 7.8 eV is DD-RSH-CAM's by our DFT code. DD-RSH-CAM's share of exact exchange falls from 100% at short range to 29% at long range, which is the inverse of the crystal's electronic permittivity, and is half way between at 0.3 Å.", "As the Fermi level rises through the gap, the defect's charge goes from +3 to +2, then +1, then 0, then −1, then −3. (+3/+2) lies 6.22 eV above the valence-band top and 1.54 eV below the conduction-band bottom. (+2/+1) lies 6.29 eV above the valence-band top and 1.47 eV below the conduction-band bottom. (+1/0) lies 6.64 eV above the valence-band top and 1.12 eV below the conduction-band bottom. (0/−1) lies 6.77 eV above the valence-band top and 0.98 eV below the conduction-band bottom. (−1/−3) lies 7.32 eV above the valence-band top and 0.43 eV below the conduction-band bottom. It takes more than one electron at once, but there the charge −2 lies 0.04 eV higher, so near that a negative U isn't shown.", "Counting from the valence-band top, the study from r²SCAN's energies, in HSE06's gap of 6.1 eV, has (+3/+2) at 4.92 eV; (+2/+1) at 5.17 eV; (+1/0) at 5.33 eV; (0/−1) at 5.66 eV. That puts (+3/+2) 1.20 eV, (+2/+1) 0.96 eV, (+1/0) 0.79 eV and (0/−1) 0.47 eV below HSE06's conduction-band bottom.", "At a charge of +3, it has 6 O at 2.14 to 2.50 Å. At a charge of +2, with one unpaired electron and 76% of the atoms' spin on two Y, it has 6 O at 2.22 to 2.58 Å. At a charge of +1, it has 5 O at 2.13 to 2.27 Å. At a charge of 0, with one unpaired electron and 71% of the atoms' spin on two Y, it has 6 O at 2.30 to 2.62 Å and 2 Al at 2.68 to 2.74 Å. At a charge of −1, it has 6 O at 2.23 to 2.50 Å and 1 Al at 2.70 Å.", "The charges +2 and 0 are stable by 0.06 eV at most, which is within this method's error, so they may not all be stable. In the study in r²SCAN, the last electron at a charge of −1 and −3 is bound hardly more deeply, if at all, than one that traps itself in the perfect crystal, which gains perhaps 0.42 eV with its self-interaction avoided. So it may belong or pass to the host, and those charges may not be stable. In our tests on nine oxides of Zn, Cd or main-group metals, DD-RSH-CAM's gap was always wider than the measured one, by 0.7 eV on average. So this gap may be too wide, and levels may lie nearer one edge or both than is given.", "Another form of this crystal is 2 meV per atom lower, so this one may be unstable to a distortion that this supercell can't hold."]}, "run_times": {"this_property": ["Our DFT code, r²SCAN DFPT permittivity and Born charges with their ground state (60 atoms, 12 k-points, further k-points of its own for the field's response): 59 s on 16 vCPUs (AMD EPYC).", "Our DFT code, RPA@r²SCAN dielectric matrix at one q-point with its ground state (60 atoms, 2 k-points, 3,374 empty bands, 100 eV screening cutoff): 6.9 min on 16 vCPUs (AMD EPYC).", "Our DFT code, DD-RSH-CAM single point (60 atoms, 6 k-points): 2.8 min on 32 vCPUs (AMD EPYC).", "Our DFT code, DD-RSH-CAM's screened stand-in single point with band energies (60 atoms, 6 k-points, bands at 1 k-point): 3.4 min on 32 vCPUs (AMD EPYC).", "Our DFT code, r²SCAN single point (60 atoms, 12 k-points): 17 s on 16 vCPUs (AMD EPYC).", "Our DFT code, HSE06 single point with band energies (60 atoms, 6 k-points, bands at 1 k-point): 2.3 min on 32 vCPUs (AMD EPYC).", "Our DFT code, r²SCAN single point with band energies (60 atoms, 36 k-points, bands at 4 k-points): 21 s on 16 vCPUs (AMD EPYC).", "Our DFT code, r²SCAN DFPT Γ-point phonons, permittivity and Born charges with their ground state (60 atoms, 12 k-points, further k-points of its own for the field's response): 6.9 min on 16 vCPUs (AMD EPYC).", "pydefect, finite-size charge corrections, 29 runs: 2 to 3 s each on 4 vCPUs, summing to 70 s.", "Its runs, timed or not, include those on the perfect crystal, and the semilocal search for the defect's structures."]}}